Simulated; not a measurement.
{"formula": "CaCO3", "space_group": "Pnma", "property": "point defect", "of": {"defect": "S on O's site", "site": ["O", "4c", 0.0972, 0.25, 0.5769]}, "method": {"name": "HSE06 supercell at one k-point, with the atoms held where r²SCAN left them after a search in PBEsol, and corrected for its size", "program": "VASP 6.6.1, with our DFT code for the band gap and the permittivities, and pydefect 0.10.1 for the correction"}, "notes": ["An electron that might trap itself beside it wasn't sought. Only the nearest neighbours are listed, so longer bonds may be left out.", "The remaining notes are on the crystal's structure and ground state.", "The gap in r²SCAN is typically 20 to 30% too narrow, by our tests."], "caution": "Some of these results are doubtful; see the notes after them.", "values": {"host_band_gap_eV": 6.22, "stable_charges": null, "transition_levels": [{"charges": "+2/0", "above_valence_band_eV": 1.14, "below_conduction_band_eV": 5.08}, {"charges": "0/-2", "above_valence_band_eV": null, "below_conduction_band_eV": null}]}, "structure": {"cell": {"a": 5.694, "b": 4.956, "c": 7.945}, "sites": [["Ca", "4c", 0.2404, 0.25, 0.0848], ["C", "4c", 0.0866, 0.25, 0.7377], ["O", "4c", 0.0972, 0.25, 0.5769], ["O", "8d", 0.0884, 0.0258, 0.8195]], "relaxed_in": "r²SCAN", "starting_structure": "a measured one from the Crystallography Open Database"}, "ground_state": {"method": "r²SCAN", "program": "our DFT code", "energy_above_hull_meV_per_atom": 0, "magnetic_order": "none"}, "notes_on_the_results": {"notes": ["Charges from +2 to −2 were calculated, in a supercell of 80 atoms whose images lie 9.9 Å apart. There, at one mean-value k-point, away from Γ, VASP relaxed 17 defect structures with PBEsol, and then, with r²SCAN, the best at each charge that the defect held. A relaxation stops, often at its first step in the second functional, once it is predicted to gain under 4 meV more in the first or 8 meV in the second, and that gain is counted. One that runs out of steps may have up to 50 meV left. The size correction (after Kumagai and Oba) uses a static permittivity of 6.9 to 12.1 by axis. Of two sites it is on the one that is lowest at a charge of 0, by 0.28 eV in PBEsol. Its other charges were started only there, and on another site its levels may differ.", "VASP then ran HSE06 on five of the defect's structures and on the perfect cell, with the atoms held. Those are the states that were stable in r²SCAN or might become so, and the hybrid hasn't tested any other charge. The valence-band top is the perfect cell's highest level, moved by r²SCAN's step from its k-point to the true top, and the gap of 6.2 eV is HSE06's by our DFT code.", "The study in r²SCAN has these doubts. At a charge of −2, but for the move of the conduction-band bottom to HSE06's, electrons are bound hardly more deeply than in the perfect crystal, if at all, and may lie on the host. So that charge isn't counted. Whether a charge more negative than 0 is stable isn't known, since that turns on an energy that this method can't give. The hybrid ran only on its structures, so a level beside a charge of −2 isn't settled here either.", "As the Fermi level rises through the gap, the defect's charge seems to go from +2 to 0, then −2. (+2/0) lies 1.14 eV above the valence-band top and 5.08 eV below the conduction-band bottom. It takes more than one electron at once (negative U), and there the charge +1 lies 0.20 eV higher. (0/−2) isn't settled, and came out 4.78 eV above the valence-band top and 1.43 eV below the conduction-band bottom. It takes more than one electron at once (negative U), and there the charge −1 lies 0.78 eV higher.", "Counting from the valence-band top, the study from r²SCAN's energies, in the same gap, has (+2/+1) at 0.99 eV; (+1/0) at 1.11 eV; (0/−2) at 4.74 eV. Not all of that study's levels are settled.", "At a charge of 0, it has 1 C at 1.70 Å, where O had 1 C at 1.28 Å, and lies 0.3 Å off the site. At a charge of −2, it has 1 C at 1.86 Å and 3 Ca at 2.62 to 2.71 Å, where O had 1 C at 1.28 Å and 3 Ca at 2.40 to 2.65 Å, and lies 0.5 Å off the site, and 2 C atoms have moved 0.6 to 0.7 Å off their sites. At a charge of +2, it has 1 O at 1.72 Å and 1 C at 1.78 Å, where O had 1 C at 1.28 Å, and lies 0.7 Å off the site, and 2 O atoms have moved 0.6 to 0.8 Å towards the defect's site.", "HSE06 often makes so wide a gap too narrow, by a few tenths of an eV or, in the widest, by over 2 eV, so levels may lie further from one edge or both than is given, and one just inside the true gap may be missed."], "on_the_method": {"known_error": "This sort of defect wasn't checked systematically, but donors' levels deeper than 0.1 eV were 0.3 eV from measured ones on average, and anion vacancies' 0.5 eV."}}, "run_times": {"this_property": ["Our DFT code, r²SCAN single point (20 atoms, 54 k-points): 15 s on 4 vCPUs (Intel Xeon).", "Our DFT code, HSE06 single point with band energies (20 atoms, 24 k-points, bands at 1 k-point): 47 s on 16 vCPUs (Intel Xeon).", "Our DFT code, r²SCAN single point with band energies (20 atoms, 90 k-points, bands at 4 k-points): 27 s on 4 vCPUs (Intel Xeon).", "Our DFT code, r²SCAN DFPT Γ-point phonons, permittivity and Born charges with their ground state (20 atoms, 54 k-points, further k-points of its own for the field's response): 48 s on 16 vCPUs (Intel Xeon).", "pydefect, finite-size charge corrections, 21 runs: 2 to 4 s each on 4 vCPUs, summing to 52 s.", "Its runs, timed or not, include those on the perfect crystal, and the semilocal search for the defect's structures."]}}